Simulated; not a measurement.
{"formula": "Tl5Pu3O12", "space_group": "P-62m", "property": "relaxed structure and formation energy", "method": {"name": "r²SCAN", "program": "dft", "known_error": "On compounds of Pa to Cm in our tests, with or without rVV10, it missed over 50 measured formation enthalpies by 0.07 to 0.08 eV per atom and 147 volumes by 2.2% on average."}, "notes": ["A learned potential took the relaxation's first steps, and DFT finished it. No distortion of lower symmetry was looked for, except any that an order of spins or orbitals brings, so the crystal may be unstable against one.", "The values with spin–orbit coupling rest on a further run, with no atom moved and the spins started along c. All the others leave it out. With Pa to Cm we haven't tested the coupling's effect on the formation energy against measurement, and it can differ much between functionals and between programs.", "The hull is built from a list of measured and predicted phases of these elements, in the same method. Most of those were relaxed by a learned potential and then loosely by DFT, which in a few left the potential's cell as it was.", "In our tests the cohesive energies of Th to Cm missed by up to 1 eV per atom.", "Without spin–orbit coupling, which lowers free atoms of Tl, Pb, Bi and Po, the cohesive energy is too high.", "The density takes Pu's mass number as 244.", "The states at the Fermi level are averaged over about 0.1 eV.", "A label such as Tl1 counts that element's sites, in the structure's order.", "The formation energy is relative to hcp Tl, distorted δ-Pu (not its usual form, antiferromagnetic in r²SCAN, unlike the real metal) and O₂ molecules.", "Our list of phases has no other structure of this formula, so none was compared.", "A partly filled 5f shell has several states in r²SCAN, and a calculation can end in one that is up to 0.1 eV per atom above the lowest, with another gap and another ranking of the magnetic orders.", "The moments on plutonium are the spins alone, without the orbital moment, which opposes the spin and is usually as large or larger. The real moments on plutonium, and their order, may be quite different, or they may vanish.", "Plutonium has no stable isotope, so this crystal is radioactive.", "r²SCAN can give a metal moments that are too large, or that the real one lacks, and can choose the wrong order."], "caution": "Some of these results are doubtful; see the notes after them.", "values": {"formation_energy_eV_per_atom": -1.917, "energy_above_hull_meV_per_atom": 115, "cohesive_energy_eV_per_atom": 4.63, "band_gap_eV": 0.0, "states_at_fermi_level_per_eV_per_atom": 0.22, "unenhanced_sommerfeld_coefficient_mJ_per_K2_per_mol_of_atoms": 0.52, "density_g_per_cm3": 8.8, "volume_Å3_per_atom": 18.36, "magnetic_order": "ferromagnetic", "kind_of_order_is_decided_in_this_method": false, "net_moment_μB_per_formula_unit": 5.0, "formation_energy_with_spin_orbit_eV_per_atom": -1.941, "band_gap_with_spin_orbit_eV": 0.0, "states_at_fermi_level_with_spin_orbit_per_eV_per_atom": 0.25, "dimensions_of_bonding": 3, "is_polar": false, "nearest_neighbours_Å": {"Pu–O": 1.86, "Tl–O": 2.83}, "neighbours": {"Tl1": "9 O (6 at 2.83 and 3 at 3.23 Å)", "Tl2": "7 O (2 at 2.83, 1 at 2.89 and 4 at 2.91 Å) and 2 Tl at 3.46 Å", "Pu": "6 O (2 at 1.86 and 4 at 2.17 Å, the nearest two 177° apart) [PuO₆ octahedron, uneven bonds, angles 75 to 106°]", "O1": "2 Pu at 2.17 Å (106° apart) and 3 Tl (1 at 2.89 and 2 at 3.23 Å)", "O2": "2 Pu at 2.17 Å (105° apart) and 2 Tl at 2.83 Å", "O3": "1 Pu at 1.86 Å and 4 Tl (2 at 2.83 and 2 at 2.91 Å)"}, "shortest_distances_of_other_pairs_Å": {"Pu–Pu": 3.46, "Tl–Pu": 3.89}, "lowest_mixture_of_other_formulas": [{"formula": "PuO2", "space_group": "Fm-3m", "share_of_atoms": 0.45, "formation_energy_eV_per_atom": -3.581, "structure_is_from": "the Materials Project"}, {"formula": "Tl2O3", "space_group": "Ia-3", "share_of_atoms": 0.375, "formation_energy_eV_per_atom": -0.783, "structure_is_from": "the Materials Project"}, {"formula": "Tl4O3", "space_group": "P2_1/m", "share_of_atoms": 0.175, "formation_energy_eV_per_atom": -0.727, "structure_is_from": "the Materials Project"}], "energy_above_that_mixture_meV_per_atom": 115}, "structure": {"cell": {"a": 11.071, "c": 3.459}, "sites": [["Tl", "2c", "1/3", "2/3", 0], ["Tl", "3f", 0.2788, 0, 0], ["Pu", "3g", 0.6583, 0, 0.5], ["O", "3f", 0.5395, 0, 0], ["O", "3f", 0.7772, 0, 0], ["O", "6k", 0.1939, 0.7592, 0.5]], "relaxed_in": "r²SCAN", "before_relaxation": {"source": "a calculated one from the Alexandria database", "space_group": "P-62m", "cell": {"a": 11.242, "c": 3.476}, "sites": [["Tl", "2c", "1/3", "2/3", 0], ["Tl", "3f", 0.2796, 0, 0], ["Pu", "3g", 0.6608, 0, 0.5], ["O", "3f", 0.5449, 0, 0], ["O", "3f", 0.7776, 0, 0], ["O", "6k", 0.1944, 0.7615, 0.5]]}}, "notes_on_the_results": {"notes": ["Through its 9 O, Tl1 shares faces with 5 Tl, edges with 6 Pu, and corners with 9 Tl. Through its 7 O, Tl2 shares faces with 2 Tl, edges with 2 Tl and 4 Pu, and corners with 6 Tl and 2 Pu. Through its 6 O, Pu shares edges with 8 Tl and 2 Pu, and corners with 2 Tl.", "The magnetic order is undecided, since the lowest states are too close to rank with confidence.", "Its electrons could fill whole bands, but these overlap the next by at least 0.92 eV. r²SCAN puts the filled 5f levels of plutonium too high and the empty ones too low, which can close a gap, and then makes its magnetic order unreliable. Such salts are usually insulators, so the real crystal may well have a gap."]}, "run_times": {"relaxation_and_ground_state": ["The learned potential PET-OMat, first guess at the structure, which DFT may not use (20 atoms): 7 s on 4 vCPUs (AMD EPYC).", "r²SCAN single point, 3 runs (20 atoms): from 63 s (90 k-points, light settings) to 1.7 min (90 k-points, spin-polarised, light settings) on 4 vCPUs (Intel Xeon), summing to 4.3 min.", "r²SCAN single point, 15 runs (spin-polarised): from 17 s (40 atoms, 45 k-points, light settings) to 18 min (40 atoms, 80 k-points, light settings) on 16 vCPUs, summing to 66 min.", "r²SCAN single point, 3 runs (spin-polarised, light settings): from 13 min (40 atoms, 80 k-points) to 3.0 h (80 atoms, 36 k-points) on 32 vCPUs (Intel Xeon), summing to 3.4 h.", "r²SCAN relaxation, 8 runs (spin-polarised): from 3.5 min (40 atoms, 175 k-points, 2 steps) to 2.9 h (80 atoms, 32 k-points, 17 steps) on 16 vCPUs (Intel Xeon), summing to 5.3 h.", "r²SCAN relaxation (80 atoms, 144 k-points, spin-polarised, 8 steps): 3.4 h on 32 vCPUs (Intel Xeon).", "r²SCAN single point, with its SCF unconverged (80 atoms, 36 k-points, spin-polarised, light settings): 40 min on 16 vCPUs (Intel Xeon).", "r²SCAN single point with band energies, 3 runs (20 atoms, 576 k-points, spin-polarised): from 3.0 min (bands at 17 k-points) to 4.5 min (bands at 82 k-points) on 16 vCPUs (Intel Xeon), summing to 11 min.", "r²SCAN single point with density of states (20 atoms, 81 k-points, 648-point k-mesh for the density of states, spin-polarised): 1.8 min on 16 vCPUs (Intel Xeon).", "r²SCAN+SOC single point with density of states (20 atoms, 81 k-points, 648-point k-mesh for the density of states): 19 min on 16 vCPUs (Intel Xeon).", "Together these used 339 vCPU-hours."]}}